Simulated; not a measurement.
{"series": "Permittivity and gap: perovskite CaMO₃, as a (001) film at +3% biaxial strain", "what_changes": "M", "about": "These values are gathered from the members' own records, and the series may have further members that aren't given here. A pair of members is compared in the methods that have both. The methods disagree on it if two put it in opposite orders, each by more than any stated margin, and it's otherwise too close to tell if one is within that margin. Signs are counted likewise. A percentage is null where the mean size is within the margin. Agreement between methods doesn't show that they're right.", "quantities": [{"quantity": "1000 over the static permittivity normal to the film", "methods_and_checks": [{"for": ["Hf", "Zr"], "about": "DFT in VASP at 0 K, in small ordered cells, from structures that the learned potential PET-MAD proposed. Each functional has its own relaxations. A ferroelectric cell's permittivity is that of one frozen domain. So a dopant or strain that makes it more polar can lower it here, and yet raise it at room temperature, by bringing the Curie point nearer. No such permittivity has a check against measurements. Of the checks against measurements that bear on such cells, r²SCAN+rVV10 passed 2 and missed 1, as the members' records say."}, {"for": ["Ti"], "about": "DFT in VASP at 0 K, in small ordered cells, from structures that the learned potential PET-MAD proposed. Each functional has its own relaxations. A ferroelectric cell's permittivity is that of one frozen domain. So a dopant or strain that makes it more polar can lower it here, and yet raise it at room temperature, by bringing the Curie point nearer. No such permittivity has a check against measurements. Of the checks against measurements that bear on such cells, r²SCAN+rVV10 passed 2 and missed 3, as the members' records say. Undoped CaTiO₃'s permittivity in r²SCAN+rVV10 is about 290 to 590 along its axes, against a measured 170 at room temperature (quoted by Železný and others)."}], "members": [{"member": "Hf", "r²SCAN+rVV10": 46.5, "PBEsol": 42.8, "LDA": 46.1}, {"member": "Ti", "note": "By formal charges, its ions' shifts give a polarisation in µC/cm² of 24.9 in r²SCAN+rVV10, 26.3 in PBEsol and 22.2 in the LDA. Its own record lists a doubt.", "r²SCAN+rVV10": 17.6, "PBEsol": 17.0, "LDA": 18.4}, {"member": "Zr", "note": "By formal charges, its ions' shifts give a polarisation in µC/cm² of 46.8 in r²SCAN+rVV10, 48.7 in PBEsol and 50.1 in the LDA.", "r²SCAN+rVV10": 47.5, "PBEsol": 45.7, "LDA": 50.1}], "agreement": {"margin": 0.5, "all methods": {"on_each_member's_sign": {"agree": 3, "disagree": 0}, "on_each_pair's_order": {"agree": 3, "disagree": 0}}, "PBEsol against r²SCAN+rVV10": {"on_each_member's_sign": {"agree": 3, "disagree": 0}, "on_each_pair's_order": {"agree": 3, "disagree": 0}, "mean_difference": -2.03, "mean_absolute_difference_as_percent_of_the_mean_size": 5.5, "mean_absolute_difference_in_changes_between_members_as_percent_of_their_mean_size": 10.4}, "LDA against r²SCAN+rVV10": {"on_each_member's_sign": {"agree": 3, "disagree": 0}, "on_each_pair's_order": {"agree": 3, "disagree": 0}, "mean_difference": 1.0, "mean_absolute_difference_as_percent_of_the_mean_size": 3.4, "mean_absolute_difference_in_changes_between_members_as_percent_of_their_mean_size": 10.0}}}, {"quantity": "1000 over the mean static permittivity", "methods_and_checks": [{"for": ["Hf", "Zr"], "about": "DFT in VASP at 0 K, in small ordered cells, from structures that the learned potential PET-MAD proposed. Each functional has its own relaxations. A ferroelectric cell's permittivity is that of one frozen domain. So a dopant or strain that makes it more polar can lower it here, and yet raise it at room temperature, by bringing the Curie point nearer. No such permittivity has a check against measurements. Of the checks against measurements that bear on such cells, r²SCAN+rVV10 passed 2 and missed 1, as the members' records say."}, {"for": ["Ti"], "about": "DFT in VASP at 0 K, in small ordered cells, from structures that the learned potential PET-MAD proposed. Each functional has its own relaxations. A ferroelectric cell's permittivity is that of one frozen domain. So a dopant or strain that makes it more polar can lower it here, and yet raise it at room temperature, by bringing the Curie point nearer. No such permittivity has a check against measurements. Of the checks against measurements that bear on such cells, r²SCAN+rVV10 passed 2 and missed 3, as the members' records say. Undoped CaTiO₃'s permittivity in r²SCAN+rVV10 is about 290 to 590 along its axes, against a measured 170 at room temperature (quoted by Železný and others)."}], "members": [{"member": "Hf", "r²SCAN+rVV10": 19.9, "PBEsol": 14.6, "LDA": 15.9}, {"member": "Ti", "note": "By formal charges, its ions' shifts give a polarisation in µC/cm² of 24.9 in r²SCAN+rVV10, 26.3 in PBEsol and 22.2 in the LDA. Its own record lists a doubt.", "r²SCAN+rVV10": 20.5, "PBEsol": 20.8, "LDA": 18.9}, {"member": "Zr", "note": "By formal charges, its ions' shifts give a polarisation in µC/cm² of 46.8 in r²SCAN+rVV10, 48.7 in PBEsol and 50.1 in the LDA.", "r²SCAN+rVV10": 41.1, "PBEsol": 39.6, "LDA": 44.2}], "agreement": {"margin": 0.5, "all methods": {"on_each_member's_sign": {"agree": 3, "disagree": 0}, "on_each_pair's_order": {"agree": 3, "disagree": 0}}, "PBEsol against r²SCAN+rVV10": {"on_each_member's_sign": {"agree": 3, "disagree": 0}, "on_each_pair's_order": {"agree": 3, "disagree": 0}, "mean_difference": -2.17, "mean_absolute_difference_as_percent_of_the_mean_size": 8.7, "mean_absolute_difference_in_changes_between_members_as_percent_of_their_mean_size": 26.4}, "LDA against r²SCAN+rVV10": {"on_each_member's_sign": {"agree": 3, "disagree": 0}, "on_each_pair's_order": {"agree": 3, "disagree": 0}, "mean_difference": -0.833, "mean_absolute_difference_as_percent_of_the_mean_size": 10.7, "mean_absolute_difference_in_changes_between_members_as_percent_of_their_mean_size": 33.5}}}, {"quantity": "the permittivity between fields of ±1 MV/cm normal to the film", "methods_and_checks": [{"for": ["Hf", "Zr"], "about": "DFT in VASP at 0 K, in small ordered cells, from structures that the learned potential PET-MAD proposed. Each functional has its own relaxations. For such cells it has no check against measurements."}, {"for": ["Ti"], "about": "DFT in VASP at 0 K, in small ordered cells, from structures that the learned potential PET-MAD proposed. Each functional has its own relaxations. Of the checks against measurements that bear on such cells, r²SCAN+rVV10 passed none and missed 1, as the members' records say."}], "members": [{"member": "Hf", "r²SCAN+rVV10": 21.5, "PBEsol": 23.4, "LDA": 21.7}, {"member": "Ti", "note": "Its own record lists a doubt.", "r²SCAN+rVV10": 56.3, "PBEsol": 58.2, "LDA": 53.8}, {"member": "Zr", "r²SCAN+rVV10": 21.0, "PBEsol": 21.9, "LDA": 19.9}], "agreement": {"margin": 1.6, "all methods": {"on_each_member's_sign": {"agree": 3, "disagree": 0}, "on_each_pair's_order": {"agree": 2, "disagree": 0, "too_close_to_tell": 1}}, "PBEsol against r²SCAN+rVV10": {"on_each_member's_sign": {"agree": 3, "disagree": 0}, "on_each_pair's_order": {"agree": 2, "disagree": 0, "too_close_to_tell": 1}, "mean_difference": 1.57, "mean_absolute_difference_as_percent_of_the_mean_size": 4.8, "mean_absolute_difference_in_changes_between_members_as_percent_of_their_mean_size": 2.8}, "LDA against r²SCAN+rVV10": {"on_each_member's_sign": {"agree": 3, "disagree": 0}, "on_each_pair's_order": {"agree": 2, "disagree": 0, "too_close_to_tell": 1}, "mean_difference": -1.13, "mean_absolute_difference_as_percent_of_the_mean_size": 3.8, "mean_absolute_difference_in_changes_between_members_as_percent_of_their_mean_size": 7.6}}}, {"quantity": "the gap, in eV", "methods_and_checks": ["DFT in VASP at 0 K, in small ordered cells, from structures that the learned potential PET-MAD proposed. Each functional has its own relaxations, but for the hybrids and any G₀W₀, which are on the r²SCAN+rVV10 structures. Of the checks against measurements that bear on such cells, HSE06 passed 1 and missed none, as the members' records say."], "members": [{"member": "Hf", "r²SCAN+rVV10": 4.85, "PBEsol": 4.26, "LDA": 4.25, "HSE06": 6.0, "dielectric-dependent hybrid": 6.51}, {"member": "Ti", "note": "Its own record lists a doubt.", "r²SCAN+rVV10": 3.19, "PBEsol": 2.83, "LDA": 2.75, "HSE06": 4.37, "dielectric-dependent hybrid": 4.42}, {"member": "Zr", "r²SCAN+rVV10": 4.82, "PBEsol": 4.31, "LDA": 4.33, "HSE06": 5.93, "dielectric-dependent hybrid": 6.41}], "agreement": {"margin": 0.02, "all methods": {"on_each_member's_sign": {"agree": 3, "disagree": 0}, "on_each_pair's_order": {"agree": 2, "disagree": 1}}, "PBEsol against r²SCAN+rVV10": {"on_each_member's_sign": {"agree": 3, "disagree": 0}, "on_each_pair's_order": {"agree": 2, "disagree": 1}, "mean_difference": -0.487, "mean_absolute_difference_as_percent_of_the_mean_size": 11.4, "mean_absolute_difference_in_changes_between_members_as_percent_of_their_mean_size": 13.9}, "LDA against r²SCAN+rVV10": {"on_each_member's_sign": {"agree": 3, "disagree": 0}, "on_each_pair's_order": {"agree": 2, "disagree": 1}, "mean_difference": -0.51, "mean_absolute_difference_as_percent_of_the_mean_size": 11.9, "mean_absolute_difference_in_changes_between_members_as_percent_of_their_mean_size": 9.6}, "HSE06 against r²SCAN+rVV10": {"on_each_member's_sign": {"agree": 3, "disagree": 0}, "on_each_pair's_order": {"agree": 3, "disagree": 0}, "mean_difference": 1.15, "mean_absolute_difference_as_percent_of_the_mean_size": 26.7, "mean_absolute_difference_in_changes_between_members_as_percent_of_their_mean_size": 4.2}, "dielectric-dependent hybrid against r²SCAN+rVV10": {"on_each_member's_sign": {"agree": 3, "disagree": 0}, "on_each_pair's_order": {"agree": 3, "disagree": 0}, "mean_difference": 1.49, "mean_absolute_difference_as_percent_of_the_mean_size": 34.8, "mean_absolute_difference_in_changes_between_members_as_percent_of_their_mean_size": 25.9}}}]}